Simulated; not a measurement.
{"formula": "NiCr2O4", "space_group": "Fd-3m", "property": "relaxed structure and ground state", "method": {"name": "vdW-DF-cx", "program": "VASP 6.6.1", "in_general": "The crystal is relaxed with density functional theory in VASP, a plane-wave PAW code, using vdW-DF-cx, a nonlocal van der Waals functional, with spin. DFT starts from a learned potential's guess (PET-MAD or PET-OMat) where that lies near the starting structure, and from the starting structure too where the guess goes far. A few collinear magnetic orders are tried wherever a moment survives, and the relaxation keeps the starting symmetry unless such an order lowers it. All this is at 0 K, for perfectly ordered crystals, without zero-point energy, spin–orbit coupling or a Hubbard U. VASP gives the energies, forces and stresses, and our own optimiser moves the atoms and the cell, with the stress corrected for the finite cutoff.", "caveats": ["This functional's exchange is a GGA's, which makes a magnetic insulator's gap far too narrow, or closes it. In our test rev-vdW-DF2 gave NiCl₂ 1.0 eV, where HSE06 gave 4.2.", "The ground state's runs didn't search the filling of the open d or f shell, so a state of lower energy, perhaps with a gap, may have been missed."]}, "notes": ["This functional's exchange is a GGA's, which makes a magnetic insulator's gap far too narrow, or closes it. In our test rev-vdW-DF2 gave NiCl₂ 1.0 eV, where HSE06 gave 4.2."], "structure": {"origin_choice": 2, "cell": {"a": 8.224}, "sites": [["Ni", "8a", 0.125, 0.125, 0.125], ["Cr", "16d", 0.5, 0.5, 0.5], ["O", "32e", 0.2611, 0.2611, 0.2611]], "relaxed_in": "vdW-DF-cx", "starting_structure": "a measured one from the Crystallography Open Database", "before_relaxation": {"space_group": "Fd-3m", "origin_choice": 2, "cell": {"a": 8.309}, "sites": [["Ni", "8a", 0.125, 0.125, 0.125], ["Cr", "16d", 0.5, 0.5, 0.5], ["O", "32e", 0.2615, 0.2615, 0.2615]]}}, "values": {"volume_Å3_per_atom": 9.93, "density_g_per_cm3": 5.41, "formation_energy_eV_per_atom": -1.673, "band_gap_eV": 0.0, "magnetic_order": "ferrimagnetic", "net_spin_moment_μB_per_formula_unit": 1.0, "largest_atomic_spin_moment_μB": 2.21}, "measured": ["Measured at 302 K: a = 8.309 Å (Ueno et al., Acta Crystallographica C, 1999; COD 2009226). The relaxed volume is 3.0% smaller. In the measured cell, the relaxed fractional coordinates put every atom within 0.01 Å of its measured place."], "notes_on_the_results": {"notes": ["Relaxed NiCr₂O₄: space group Fd-3m, 14 atoms in the primitive cell, 9.93 Å³ per atom, 5.41 g/cm³", "Neighbours: Ni has 4 O at 1.94 Å [NiO₄ tetrahedron]. Cr has 6 O at 1.97 Å [CrO₆ octahedron, angles 85 to 95°]. O has 1 Ni at 1.94 Å and 3 Cr at 1.97 Å. The shortest Cr–Cr distance is 2.91 Å, Ni–Cr 3.41 Å and Ni–Ni 3.56 Å.", "Formation energy: −1.673 eV per atom, from ferromagnetic fcc Ni (space group Fm-3m), antiferromagnetic bcc Cr (space group Im-3m) and O₂ molecules.", "Magnetism: undecided, since the lowest states are too close to rank with confidence. One has a net moment of 4.0 μB per formula unit, and the results here are for another, which is ferrimagnetic, with a net moment of 1.00 μB per formula unit (μ₀M = 0.168 T). Spins are opposed in half of the Cr–Cr pairs at 2.91 Å and in 3/4 of the Cr–Ni pairs at 3.41 Å. The moments within atomic spheres, whose radii are about 0.4 of each atom's shortest bond and so grow with it, are Ni −1.25; Cr 2.16 and −2.21; O −0.07 μB.", "This is the lowest state found from 11 collinear starts. On the structure relaxed from parallel spins, rougher runs with fewer k-points give the states these energies in meV per Ni or Cr atom, by the share of pairs that are opposed: Cr opposed to Ni (none of Cr–Cr at 2.91 Å, all of Cr–Ni at 3.42 Å and none of Ni–Ni at 3.57 Å), 0; this order (half of Cr–Cr at 2.91 Å, 3/4 of Cr–Ni at 3.42 Å and none of Ni–Ni at 3.57 Å), +9.6; 2/3 of Cr–Cr at 2.91 Å, half of Cr–Ni at 3.42 Å and half of Ni–Ni at 3.57 Å, +55. With each relaxed and with the full k-points, this state lies 1.3 meV per Ni or Cr atom below the state that parallel spins led to. The order that is lowest in the list ends 1.3 meV per Ni or Cr atom above this one. Some spins of a parallel start turned over by themselves, so there is no relaxed parallel state to compare with. The list leaves out further states, from +56 up.", "This order strains the crystal by up to 1.8% and shifts atoms by up to 0.02 Å, which is averaged out in the structure above. Before that averaging, 1/4 of Cr has 6 O at 1.98 Å and 3/4 has 6 O (4 at 1.96 and 2 at 1.97 Å).", "Band gap (vdW-DF-cx): none, so it is a metal. The density of states at the Fermi level, averaged over about 0.1 eV, is 0.52 per eV per atom. Its spin polarisation is 100%, in favour of the majority spin. It is a half-metal: the minority spin has a gap of 1.27 eV, with the Fermi level 0.30 eV above the gap's lower edge."]}, "run_times": {"this_calculation": ["VASP, vdW-DF-cx single point, 14 runs (14 atoms): from 47 s (5×5×5 k-mesh, light settings) to 5.5 min (7×7×7 k-mesh, spin-polarised) on 16 vCPUs, summing to 31 min.", "VASP, vdW-DF-cx single point, 2 runs (28 atoms, 64 k-points, spin-polarised, light settings): 7.8 to 14 min each on 32 vCPUs (AMD EPYC).", "The learned potential PET-OMat, finite-difference Hessian to precondition DFT's relaxation, 3 runs: from 7 s (14 atoms) to 16 s (28 atoms) on 4 vCPUs, summing to 36 s.", "VASP, vdW-DF-cx relaxation, 2 runs (14 atoms, 5×5×5 k-mesh, spin-polarised, 5 steps): 8.5 to 9.8 min each on 16 vCPUs.", "VASP, vdW-DF-cx relaxation (28 atoms, 72 k-points, spin-polarised, 7 steps): 73 min on 32 vCPUs (AMD EPYC).", "VASP, vdW-DF-cx single point with band energies (14 atoms, 7×7×7 k-mesh, bands at 136 k-points, spin-polarised): 14 min on 16 vCPUs (Intel Xeon).", "Together these used 67 vCPU-hours."]}}